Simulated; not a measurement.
{"formula": "Y3NiZn2", "space_group": "Pnma", "property": "orbital make-up of the electronic states", "method": {"name": "r²SCAN, with Löwdin's projections of the states", "program": "our DFT code", "known_error": "In our tests on 61 crystals, our DFT code and VASP agreed within 0.05 eV on a centre and 1 point on a share nine times in ten, but another choice of orbitals often changes a share by 10 to 60% of itself, and typically moves a centre by 0.1 eV, or by 0.3 for an early metal's d and 0.7 for a metal's p."}, "notes": ["Our DFT code projects the states on free atoms' orbitals, made orthogonal by Löwdin's method, and our own script averages over energy, so counts and shares are approximate.", "A shell's centre is the mean energy of the middle 80% of its filled states, over all its element's atoms, and its marks are the means around their 10% and 90% points. Its count includes its share of the bonds, so a formally empty shell has one too.", "In our tests against measurement (in arXiv:1505.05245 and arXiv:2007.11150), r²SCAN put the d states of Zn and Cd 1.6 to 3.2 eV too high.", "Energies are from the Fermi level, and states are counted down to −12 eV, or −17 for Y 4d and Zn 3d. A shell may have gaps between its marks, so its centre is a mean and needn't be a level. Weight in a distant band can pull a mark far out, and the centre too.", "Densities of states are of both spins, and are converged to about 5%, except beside narrow peaks and in dips. Those at the Fermi level are averaged over about 0.1 eV, so beside a steep edge they take in its tail.", "The rest of the states lies in shells that aren't named, such as most elements' outer s, or in no orbital, as between the atoms. Most metals' empty p shells aren't projected on, so their neighbours' counts and shares take in part of that weight.", "The d shell of Y is wide enough to take in part of the neighbours' states, so its weight in the filled states and at the Fermi level can be too high."], "structure": {"cell": {"a": 11.976, "b": 4.501, "c": 9.907}, "sites": [["Y", "4c", 0.0578, 0.25, 0.1119], ["Y", "4c", 0.2401, 0.25, 0.7871], ["Y", "4c", 0.3949, 0.25, 0.0662], ["Ni", "4c", 0.1195, 0.25, 0.3729], ["Zn", "4c", 0.2996, 0.25, 0.4877], ["Zn", "4c", 0.4872, 0.25, 0.7915]], "relaxed_in": "r²SCAN", "starting_structure": "a calculated one from the Alexandria database"}, "values": {"filled_shells": {"Y 4d": {"electrons_per_atom": 2.4, "centre_eV": -1.62, "lower_mark_eV": -4.4, "upper_mark_eV": -0.2}, "Ni 3d": {"electrons_per_atom": 8.9, "centre_eV": -1.95, "lower_mark_eV": -2.4, "upper_mark_eV": -1.2}, "Zn 3d": {"electrons_per_atom": 9.9, "centre_eV": -7.22, "lower_mark_eV": -7.3, "upper_mark_eV": -7.1}}, "states_at_the_fermi_level_per_eV_per_atom": 0.62, "mean_states_per_eV_per_atom_in_ranges_from_the_fermi_level": {"−1.5 to 0 eV": 0.74, "−0.3 to 0 eV": 0.76, "0 to 0.3 eV": 0.55, "0 to 1.5 eV": 0.85}, "shares_at_the_fermi_level_percent": {"Y 4d": 67, "Ni 3d": 8, "Zn 3d": 1, "the rest": 25}, "states_at_the_fermi_level_per_eV_per_atom_of_its_element": {"Y 4d": 0.82, "Ni 3d": 0.3, "Zn 3d": 0.01}}, "ground_state": {"method": "r²SCAN", "program": "our DFT code", "energy_above_hull_meV_per_atom": 28, "magnetic_order": "none"}, "notes_on_the_results": {"notes": ["Within 1.5 eV of the Fermi level the density of states, per eV and atom and averaged over about 0.1 eV, is highest (1.10) at +1.20 eV. Within 1.5 eV of the Fermi level it is lowest (0.54) at +0.15 eV."]}, "run_times": {"this_property": ["Our DFT code, r²SCAN single point with density of states (24 atoms, 96 k-points, 630-point k-mesh for the density of states): 3.0 min on 16 vCPUs (Intel Xeon)."]}}